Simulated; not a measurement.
{"formula": "CoPdTe6", "space_group": "P-1", "property": "magnetic ground state among collinear orders", "method": {"name": "r²SCAN", "program": "dft", "known_error": "On metals of V to Ni other than oxides and halides in our tests, it told rightly whether a magnet has a net moment or is an antiferromagnet in 82 of 96, made strong magnets' net moments 14% too large on average, and gave moments to 13 of 22 that have no magnetic order. Its competing phases and elements may have used any of our builds. Put on one zero, their energies agreed within 0.13 meV per atom in nine of ten, but about one magnetic run in fifty ended in another state."}, "notes": ["The values leave out spin–orbit coupling."], "structure": {"cell": {"a": 6.438, "b": 6.527, "c": 6.616, "alpha": 61.23, "beta": 60.93, "gamma": 86.94}, "sites": [["Co", "1a", 0, 0, 0], ["Pd", "1e", 0.5, 0.5, 0], ["Te", "2i", 0.1937, 0.4149, 0.8577], ["Te", "2i", 0.2741, 0.7955, 0.1719], ["Te", "2i", 0.283, 0.0824, 0.5125]], "relaxed_in": "r²SCAN", "starting_structure": "a calculated one from the Alexandria database"}, "values": {"magnetic_order": "none", "kind_of_order_is_decided_in_this_method": true, "net_moment_μB_per_formula_unit": 0.0}, "ground_state": {"method": "r²SCAN", "program": "dft", "energy_above_hull_meV_per_atom": 92}, "notes_on_the_results": {"notes": ["The crystal's relaxation began in space group R-3 with 8 atoms in the primitive cell, and didn't keep that symmetry."]}}